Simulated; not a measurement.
{"material": "amorphous Si₃₉Se₅₀Te₁₁", "nominal_atomic_percent": {"Se": 50.0, "Si": 39.0, "Te": 11.0}, "how_its_cells_were_made": "A learned potential (a NEP) cooled 6 melts of about 100 atoms (starting temperature 1200 K) at 0.7 K/ps, under 0.3 GPa, and another, PET-MAD, annealed them. VASP, in r²SCAN+rVV10 without spin, then relaxed each glass's atoms and volume at 0 K. The melts were cooled under a load, which was chosen to bring six trial glasses near their measured densities. So fast a quench leaves more disorder than a real glass has, and the composition may really crystallise or unmix.", "cell": "Number 5 of 6. One cell's values scatter about the glass's.", "atoms_in_the_cell": {"Se": 50, "Si": 39, "Te": 11}, "structure": {"method": "A learned potential's quench, last relaxed in r²SCAN+rVV10 by our DFT code.", "cubic_cell_side_angstrom": 14.839, "positions_angstrom": {"Se": [[13.18, 9.08, 1.47], [12.68, 8.69, 5.21], [9.78, 3.86, 13.66], [10.29, 13.57, 10.49], [7.0, 13.41, 0.47], [6.15, 0.51, 3.64], [14.17, 8.61, 10.59], [12.69, 12.22, 3.61], [7.5, 4.25, 7.91], [12.25, 6.36, 8.45], [9.23, 7.73, 6.7], [8.57, 1.89, 1.51], [4.93, 12.03, 3.21], [1.46, 9.9, 13.21], [7.19, 5.06, 4.42], [1.8, 0.89, 1.78], [5.07, 1.67, 0.17], [0.53, 14.12, 4.62], [10.2, 2.64, 10.28], [1.55, 8.34, 3.85], [9.3, 13.62, 3.46], [2.99, 7.76, 9.89], [0.77, 6.46, 0.07], [12.24, 4.81, 5.53], [9.36, 10.13, 4.16], [6.94, 3.91, 11.62], [10.19, 11.49, 0.81], [12.19, 5.61, 11.94], [4.87, 6.8, 6.58], [11.0, 1.73, 4.29], [0.6, 4.75, 10.15], [2.51, 11.2, 5.89], [6.46, 4.96, 0.92], [13.99, 3.25, 2.55], [10.62, 5.07, 2.42], [6.55, 7.06, 10.08], [0.68, 2.82, 5.83], [4.47, 11.05, 14.67], [12.48, 10.73, 13.01], [4.15, 7.45, 14.07], [3.99, 4.11, 9.47], [1.77, 14.54, 7.85], [5.18, 9.96, 8.12], [2.25, 14.37, 13.46], [8.18, 0.68, 12.86], [13.3, 0.92, 9.8], [1.22, 11.43, 2.21], [10.92, 0.42, 7.25], [10.82, 10.68, 7.78], [10.16, 8.02, 14.41]], "Si": [[3.5, 0.0, 0.52], [6.61, 0.56, 1.46], [13.61, 10.77, 5.18], [9.27, 9.15, 8.52], [14.26, 5.24, 8.24], [5.94, 4.72, 6.29], [10.62, 9.38, 5.93], [8.15, 13.41, 9.65], [13.76, 7.69, 14.57], [11.05, 0.64, 9.51], [11.36, 4.56, 0.32], [4.59, 10.13, 1.97], [4.43, 2.21, 3.44], [10.56, 11.72, 3.07], [9.67, 1.68, 14.24], [14.16, 9.17, 12.81], [7.3, 10.5, 8.76], [10.35, 0.56, 2.48], [12.26, 7.37, 10.47], [11.56, 9.81, 0.06], [1.09, 12.86, 6.46], [13.04, 1.22, 7.52], [2.12, 8.31, 14.76], [0.98, 10.5, 4.31], [11.87, 6.52, 14.01], [8.13, 2.05, 11.0], [4.99, 6.67, 1.25], [13.57, 3.45, 6.87], [2.36, 9.44, 2.0], [12.0, 3.67, 3.59], [0.22, 0.67, 6.4], [0.58, 0.52, 14.7], [5.55, 4.25, 2.98], [4.93, 7.76, 8.66], [4.85, 12.9, 1.1], [6.18, 4.84, 9.66], [12.92, 2.84, 0.57], [2.37, 5.73, 9.07], [11.66, 0.82, 0.5]], "Te": [[3.38, 5.59, 2.83], [13.33, 13.86, 14.84], [9.96, 8.38, 10.8], [7.32, 11.52, 11.09], [7.65, 12.56, 7.34], [4.26, 2.91, 5.92], [13.87, 11.83, 7.45], [6.8, 0.66, 9.41], [1.28, 6.26, 6.86], [14.61, 2.67, 13.59], [6.39, 8.47, 2.36]]}}, "density": {"method": "The volume that VASP's r²SCAN+rVV10 gave after the learned potential's quench.", "known_error": "It was about 4% under the measured density in 32 chalcogenide glasses and films.", "g_per_cm3": 3.28}, "thermal_conductivity": {"method": "Calculated by the harmonic theory of Allen and Feldman, in r²SCAN+rVV10 without spin, by our plane-wave PAW DFT code. That relaxed the cell's atoms again at its volume, to 0.003 eV/Å, and found its force constants by perturbation theory, at 300 eV and Γ. They were interpolated to 4×4×4 wavevectors, with the long-ranged forces of the Born charges. A mode's diffusivity sums its couplings to the others by the heat flux, and we gave that sum's delta function a Gaussian's standard deviation of 0.51 meV, which is four spacings of the lower half of the modes. The modes have Bose–Einstein statistics, and the structure is frozen at every temperature. Anharmonicity, the long free paths of sound waves, any electrons' heat and a film's interfaces are left out.", "known_error": "It usually reads low, and it failed its check on changes. For about 35 chalcogenide glasses and films at room temperature, it gave a median of about 0.75 of the measured value, and 0.6 to 1.15 for eight in ten. Most bulk selenides read about 0.7, as did Ge₂Sb₂Te₅, the best-measured film, while one laboratory's films and two Te-rich glasses mostly read high. It followed the changes among bulk Ge–Ga–Se glasses, but among like tellurides it did worse than assuming none. Other temperatures are unchecked, and many such glasses soften or crystallise below 600 K.", "at_300_k_w_per_m_k": 0.142, "along_x_y_and_z_at_300_k_w_per_m_k": [0.146, 0.154, 0.127], "by_temperature_w_per_m_k": {"100 K": 0.112, "150 K": 0.125, "200 K": 0.134, "250 K": 0.139, "300 K": 0.142, "400 K": 0.146, "500 K": 0.148, "600 K": 0.149}}, "dielectric_response": {"method": "Perturbation theory in r²SCAN+rVV10 by our DFT code, on one shifted k-point, with the ions' part from the harmonic modes at Γ. One soft mode can dominate that part in a cell.", "known_error": "These weren't checked against measurements, and defect levels in a quenched cell's gap can inflate them. In 99 chalcogenide cells the electronic constant was a median 6% above that of a method in VASP, and the static one 9%.", "electronic_dielectric_constant": 5.08, "static_dielectric_constant": 6.39, "mean_born_charges_e": {"Se": -1.21, "Si": 1.78, "Te": -0.83}}, "run_times": ["r²SCAN+rVV10 relaxation, perturbation theory with a field and Allen–Feldman sums in our DFT code (100 atoms): 1,250 s on 16 vCPUs (AMD EPYC)."]}